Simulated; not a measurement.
{"series": "Wet etching of SiH₂(OH)–OSiH₃, with 3 further water molecules", "what_changes": "the etchant", "about": "These values are gathered from the members' own records, and the series may have further members that aren't given here. A pair of members is compared in the methods that have both. The methods disagree on it if two put it in opposite orders, each by more than any stated margin, and it's otherwise too close to tell if one is within that margin. Signs are counted likewise. A percentage is null where the mean size is within the margin. Agreement between methods doesn't show that they're right.", "quantities": [{"quantity": "the free-energy barrier at 25 °C, in kJ/mol, as the largest rise from the separate reactants, their complex or an intermediate", "methods_and_checks": ["Each cluster is a free molecule, whose name gives the bond that breaks after a dash, or as atoms 1 and 2 of its SMILES, and one step's rate isn't a film's etch rate. The functionals' values are def2-TZVPD single points by PySCF 2.15.1, in SMD water unless another continuum is named, on B3LYP-D4's structures, which a learned potential proposed, and with B3LYP-D4's vibrations. Any CCSD(T) is Psi4 1.11's DLPNO, with MP2's correction to the basis limit and ωB97M-V's solvation. The separate reactants are the cluster alone, and the etchant with its waters, each at 1 mol/L but for water, which is pure. Every method's barrier is along the path whose top is the lowest found by ωB97M-V, though it may start from a minimum beside that path, and every method's highest free energy is on that same path, which needn't be the lowest by the other methods. These calculations missed their check against measurements. ωB97M-V's barriers are 13 kJ/mol (17%) off on average for molecules in water, and order 49 of 53 clearly different pairs rightly, but its differences are about as far off as the measured ones are large. Against films' etch rates it's 27 kJ/mol (30%) off for Si, Ge and their compounds, and 44 (54%) too low for metals' oxides. It orders only 24 of 35 clear pairs of films rightly, and wrongly makes nitride faster than silica in dilute HF, and Ge slower than Si in H₂O₂.", {"for": ["OH⁻", "H₃O⁺ (hydrolysis)", "water, helped by H₃PO₄"], "about": "Water's own path also runs in such a bath, so a barrier above water's doesn't mean that this etchant slows the step."}, {"for": ["H₃O⁺ (hydrolysis)"], "about": "H₃O⁺ has to stay beside the bond, and one of its own few waters attacks, so its barrier is probably higher than in a bath. "}, {"for": ["HF with H₃O⁺"], "about": "The etchant's parts start together, and the cost of bringing them together from a dilute bath is left out."}], "members": [{"member": "water", "note": "Associative. Its record lists a doubt.", "ωB97M-V": 86.4, "PBE0-D3(BJ)": 77.4, "r²SCAN-D4": 70.2, "LC-ωPBE-D3(BJ)": 84.9, "CCSD(T)": 94.2, "ωB97M-V in C-PCM": 91.3}, {"member": "OH⁻", "note": "Associative.", "ωB97M-V": 48.8, "PBE0-D3(BJ)": 48.7, "r²SCAN-D4": 43.9, "LC-ωPBE-D3(BJ)": 49.8, "CCSD(T)": 55.3, "ωB97M-V in C-PCM": 39.6}, {"member": "H₃O⁺ (hydrolysis)", "note": "Associative.", "PBE0-D3(BJ)": 77.6, "r²SCAN-D4": 77.8, "LC-ωPBE-D3(BJ)": 79.2, "CCSD(T)": 84.0, "ωB97M-V in C-PCM": 77.6}, {"member": "HF", "note": "Associative.", "ωB97M-V": 47.2, "PBE0-D3(BJ)": 44.1, "r²SCAN-D4": 37.2, "LC-ωPBE-D3(BJ)": 46.2, "CCSD(T)": 60.1, "ωB97M-V in C-PCM": 58.9}, {"member": "F⁻", "note": "Associative. Its record lists a doubt.", "ωB97M-V": 63.0, "PBE0-D3(BJ)": 57.1, "r²SCAN-D4": 49.6, "LC-ωPBE-D3(BJ)": 70.2, "CCSD(T)": 65.3, "ωB97M-V in C-PCM": 56.8}, {"member": "HF₂⁻", "note": "Associative.", "ωB97M-V": 51.1, "PBE0-D3(BJ)": 51.6, "r²SCAN-D4": 46.5, "LC-ωPBE-D3(BJ)": 56.8, "CCSD(T)": 58.3, "ωB97M-V in C-PCM": 48.2}, {"member": "HF with H₃O⁺", "note": "Associative. Its zero leaves out the coming together of HF and H₃O⁺ from a dilute bath, whose free energy is +21 kJ/mol by ωB97M-V at 1 mol/L, from three waters round each.", "ωB97M-V": 58.4, "PBE0-D3(BJ)": 60.2, "r²SCAN-D4": 56.8, "LC-ωPBE-D3(BJ)": 60.7, "CCSD(T)": 66.8, "ωB97M-V in C-PCM": 64.8}, {"member": "H₃PO₄", "note": "Associative.", "ωB97M-V": 63.6, "PBE0-D3(BJ)": 64.1, "r²SCAN-D4": 59.6, "LC-ωPBE-D3(BJ)": 66.2, "ωB97M-V in C-PCM": 61.6}, {"member": "water, helped by H₃PO₄", "note": "Associative.", "ωB97M-V": 78.8, "PBE0-D3(BJ)": 64.7, "r²SCAN-D4": 58.1, "LC-ωPBE-D3(BJ)": 69.3, "ωB97M-V in C-PCM": 82.2}]}, {"quantity": "the path's highest free energy above the separate reactants at 25 °C, in kJ/mol", "methods_and_checks": ["Each cluster is a free molecule, whose name gives the bond that breaks after a dash, or as atoms 1 and 2 of its SMILES, and one step's rate isn't a film's etch rate. The functionals' values are def2-TZVPD single points by PySCF 2.15.1, in SMD water unless another continuum is named, on B3LYP-D4's structures, which a learned potential proposed, and with B3LYP-D4's vibrations. Any CCSD(T) is Psi4 1.11's DLPNO, with MP2's correction to the basis limit and ωB97M-V's solvation. The separate reactants are the cluster alone, and the etchant with its waters, each at 1 mol/L but for water, which is pure. Every method's barrier is along the path whose top is the lowest found by ωB97M-V, though it may start from a minimum beside that path, and every method's highest free energy is on that same path, which needn't be the lowest by the other methods. These calculations missed their check against measurements. ωB97M-V's barriers are 13 kJ/mol (17%) off on average for molecules in water, and order 49 of 53 clearly different pairs rightly, but its differences are about as far off as the measured ones are large. Against films' etch rates it's 27 kJ/mol (30%) off for Si, Ge and their compounds, and 44 (54%) too low for metals' oxides. It orders only 24 of 35 clear pairs of films rightly, and wrongly makes nitride faster than silica in dilute HF, and Ge slower than Si in H₂O₂.", {"for": ["OH⁻", "H₃O⁺ (hydrolysis)", "water, helped by H₃PO₄"], "about": "Water's own path also runs in such a bath, so a barrier above water's doesn't mean that this etchant slows the step."}, {"for": ["H₃O⁺ (hydrolysis)"], "about": "H₃O⁺ has to stay beside the bond, and one of its own few waters attacks, so its barrier is probably higher than in a bath. "}, {"for": ["HF with H₃O⁺"], "about": "The etchant's parts start together, and the cost of bringing them together from a dilute bath is left out."}], "members": [{"member": "water", "ωB97M-V": 86.4, "PBE0-D3(BJ)": 77.4, "r²SCAN-D4": 70.2, "LC-ωPBE-D3(BJ)": 84.9, "CCSD(T)": 94.2, "ωB97M-V in C-PCM": 91.3}, {"member": "OH⁻", "ωB97M-V": 34.5, "PBE0-D3(BJ)": 33.5, "r²SCAN-D4": 25.9, "LC-ωPBE-D3(BJ)": 39.6, "CCSD(T)": 39.7, "ωB97M-V in C-PCM": 26.2}, {"member": "H₃O⁺ (hydrolysis)", "PBE0-D3(BJ)": 77.6, "r²SCAN-D4": 77.8, "LC-ωPBE-D3(BJ)": 79.2, "CCSD(T)": 84.0, "ωB97M-V in C-PCM": 77.6}, {"member": "HF", "ωB97M-V": 47.2, "PBE0-D3(BJ)": 44.1, "r²SCAN-D4": 37.2, "LC-ωPBE-D3(BJ)": 46.2, "CCSD(T)": 60.1, "ωB97M-V in C-PCM": 58.9}, {"member": "F⁻", "ωB97M-V": 63.0, "PBE0-D3(BJ)": 57.1, "r²SCAN-D4": 49.6, "LC-ωPBE-D3(BJ)": 70.2, "CCSD(T)": 65.3, "ωB97M-V in C-PCM": 56.8}, {"member": "HF₂⁻", "ωB97M-V": 51.1, "PBE0-D3(BJ)": 51.6, "r²SCAN-D4": 46.5, "LC-ωPBE-D3(BJ)": 56.8, "CCSD(T)": 58.3, "ωB97M-V in C-PCM": 48.2}, {"member": "HF with H₃O⁺", "ωB97M-V": 58.4, "PBE0-D3(BJ)": 60.2, "r²SCAN-D4": 56.8, "LC-ωPBE-D3(BJ)": 60.7, "CCSD(T)": 66.8, "ωB97M-V in C-PCM": 64.8}, {"member": "H₃PO₄", "ωB97M-V": 63.6, "PBE0-D3(BJ)": 64.1, "r²SCAN-D4": 59.6, "LC-ωPBE-D3(BJ)": 66.2, "ωB97M-V in C-PCM": 61.6}, {"member": "water, helped by H₃PO₄", "ωB97M-V": 78.8, "PBE0-D3(BJ)": 64.7, "r²SCAN-D4": 58.1, "LC-ωPBE-D3(BJ)": 69.3, "ωB97M-V in C-PCM": 82.2}]}, {"quantity": "the free energy of the whole reaction with the neutral reagent, between separate molecules with no explicit water at 25 °C, in kJ/mol", "methods_and_checks": ["Each cluster is a free molecule, whose name gives the bond that breaks after a dash, or as atoms 1 and 2 of its SMILES, and one step's rate isn't a film's etch rate. The functionals' values are def2-TZVPD single points by PySCF 2.15.1, in SMD water unless another continuum is named, on B3LYP-D4's structures, which a learned potential proposed, and with B3LYP-D4's vibrations. Any CCSD(T) is Psi4 1.11's DLPNO, with MP2's correction to the basis limit and ωB97M-V's solvation. The separate reactants are the cluster alone, and the etchant with its waters, each at 1 mol/L but for water, which is pure.", "Against eight measured equilibria, ωB97M-V's net reactions are 28 kJ/mol (109%) too favourable for the four in which HF replaces a borate's OH, and 6 (47%) off on average for the rest.", {"for": ["HF"], "about": "Against the NBS tables (Wagman et al., J. Phys. Chem. Ref. Data 11, Suppl. 2, 1982), ωB97M-V in SMD hydrates a lone HF 14 kJ/mol (43%) too weakly, and a water 4 kJ/mol (16%) too strongly, which by itself makes the side with HF too high."}], "members": [{"member": "water", "ωB97M-V": 5.0, "PBE0-D3(BJ)": 5.5, "r²SCAN-D4": 4.5, "LC-ωPBE-D3(BJ)": 6.6, "CCSD(T)": 7.5, "ωB97M-V in C-PCM": 5.8}, {"member": "HF", "ωB97M-V": -28.9, "PBE0-D3(BJ)": -26.6, "r²SCAN-D4": -30.8, "LC-ωPBE-D3(BJ)": -26.2, "CCSD(T)": -26.7, "ωB97M-V in C-PCM": -25.6}, {"member": "H₃PO₄", "ωB97M-V": 10.3, "PBE0-D3(BJ)": 10.6, "r²SCAN-D4": 11.3, "LC-ωPBE-D3(BJ)": 9.8, "CCSD(T)": 10.7, "ωB97M-V in C-PCM": 11.9}], "agreement": {"margin": 4.0, "all methods": {"on_each_member's_sign": {"agree": 3, "disagree": 0}, "on_each_pair's_order": {"agree": 2, "disagree": 0, "too_close_to_tell": 1}}, "PBE0-D3(BJ) against ωB97M-V": {"on_each_member's_sign": {"agree": 3, "disagree": 0}, "on_each_pair's_order": {"agree": 3, "disagree": 0}, "mean_difference": 1.03, "mean_absolute_difference_as_percent_of_the_mean_size": 7.0, "mean_absolute_difference_in_changes_between_members_as_percent_of_their_mean_size": 5.1}, "r²SCAN-D4 against ωB97M-V": {"on_each_member's_sign": {"agree": 3, "disagree": 0}, "on_each_pair's_order": {"agree": 3, "disagree": 0}, "mean_difference": -0.467, "mean_absolute_difference_as_percent_of_the_mean_size": 7.7, "mean_absolute_difference_in_changes_between_members_as_percent_of_their_mean_size": 7.4}, "LC-ωPBE-D3(BJ) against ωB97M-V": {"on_each_member's_sign": {"agree": 3, "disagree": 0}, "on_each_pair's_order": {"agree": 2, "disagree": 0, "too_close_to_tell": 1}, "mean_difference": 1.27, "mean_absolute_difference_as_percent_of_the_mean_size": 10.9, "mean_absolute_difference_in_changes_between_members_as_percent_of_their_mean_size": 8.2}, "CCSD(T) against ωB97M-V": {"on_each_member's_sign": {"agree": 3, "disagree": 0}, "on_each_pair's_order": {"agree": 2, "disagree": 0, "too_close_to_tell": 1}, "mean_difference": 1.7, "mean_absolute_difference_as_percent_of_the_mean_size": 11.5, "mean_absolute_difference_in_changes_between_members_as_percent_of_their_mean_size": 5.4}, "ωB97M-V in C-PCM against ωB97M-V": {"on_each_member's_sign": {"agree": 3, "disagree": 0}, "on_each_pair's_order": {"agree": 3, "disagree": 0}, "mean_difference": 1.9, "mean_absolute_difference_as_percent_of_the_mean_size": 12.9, "mean_absolute_difference_in_changes_between_members_as_percent_of_their_mean_size": 6.4}}}]}